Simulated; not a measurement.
{"formula": "Y2NiSn", "space_group": "P2_1/m", "property": "electric field gradients and quadrupole couplings", "method": {"name": "r²SCAN", "program": "our DFT code", "known_error": "In our tests on 74 crystals, 83 quadrupole couplings of various elements lay typically 10% from the measured ones, and within 25% four times in five, though small ones can be far off."}, "notes": ["The gradients are for atoms at rest. Vzz is the tensor's principal value of largest size. A coupling is the size of eQVzz/h, for the isotope's tabulated quadrupole moment Q (Stone, IAEA, INDC(NDS)-0833, 2021). A site's number counts its element's sites in the structure's order.", "Spin–orbit coupling is left out, which can move the gradients at and beside Sn. In our tests it moved some heavy elements' by next to nothing, and Bi's in Bi₂Se₃ by over half.", "The gradient at Ni is less sure than the known error says. In our repeats of gradients over 0.3 × 10²¹ V/m² that passed our other checks, our DFT code's and VASP's sizes differed by over a quarter at 17 of 48 sites of Ni and 12 of 44 of Ir, against 4% of all others."], "caution": "Some of these results are doubtful; see the notes after them.", "structure": {"cell": {"a": 6.071, "b": 4.185, "c": 8.124, "beta": 110.81}, "sites": [["Y", "2e", 0.2102, 0.25, 0.4518], ["Y", "2e", 0.2228, 0.25, 0.9], ["Ni", "2e", 0.6529, 0.25, 0.2908], ["Sn", "2e", 0.663, 0.25, 0.7909]], "relaxed_in": "r²SCAN", "starting_structure": "a guess, made by putting other elements into a known structure and scaling its cell"}, "values": {"sites": {"Y1": {"Vzz_1e21_V_per_m2": -2.36, "asymmetry": 0.29}, "Y2": {"Vzz_1e21_V_per_m2": -1.57, "asymmetry": 0.3}, "Ni": {"Vzz_1e21_V_per_m2": 5.72, "asymmetry": 0.14, "Vzz_axis": "along c", "isotope": "61Ni", "quadrupole_coupling_size_MHz": 22.4, "highest_NQR_line_MHz": 11.2}, "Sn": {"Vzz_1e21_V_per_m2": -5.83, "asymmetry": 0.29}}}, "ground_state": {"method": "r²SCAN", "program": "our DFT code", "energy_above_hull_meV_per_atom": 74, "magnetic_order": "none"}, "notes_on_the_results": {"notes": ["By Löwdin's projections, Ni's d orbitals hold 8.88 electrons, and dxy + dx²−y² − (dxz + dyz)/2 − dz² is −0.07, with z along the axis of Vzz. These counts move charge from anions to cations, so they compare only between sites with like neighbours, and to about 0.03 electron. A positive imbalance makes Vzz more positive, but uneven p orbitals, which aren't counted, often outweigh it.", "At Y1, Y2 and Sn, a coarser mesh of k-points may change the gradient by up to a quarter, or by 0.04 × 10²¹ V/m² where it is small."]}, "run_times": {"this_property": ["Our DFT code, r²SCAN single point with electric field gradients, 2 runs (8 atoms): 17 s (972 k-points) and 51 s (2,112 k-points) on 16 vCPUs (AMD EPYC).", "Our DFT code, r²SCAN single point (8 atoms, 480 k-points): 17 s on 16 vCPUs (AMD EPYC).", "Together these used 23 vCPU-minutes."]}}